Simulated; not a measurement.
{"reaction": "[VO₂(C₄H₆O₆)(H₂O)₃]⁺ ⇌ [VO(C₄H₄O₆)(OH)(H₂O)₂] + H₂O + H⁺", "what": "Loss of a proton from V(V) with 1 × L-tartrate, at a net charge of +1", "ligand": {"name": "L-tartrate", "as_a_neutral_molecule": "C₄H₆O₆", "SMILES_without_its_movable_protons,_and_with_its_donors_numbered": "[O-:2]C(=[O:3])[C@H]([O-:1])[C@@H]([O-:6])C([O-:4])=[O:5]"}, "about": "An equilibrium in water at 25 °C and infinite dilution, of the sort that decides what wet etches, cleans and polishes dissolve and keep in solution. A complex here has one central atom, and is given in its lowest form found, with whatever number of bound waters that has. Ions and ligands are crossed to fill series, so many of these species would really precipitate, polymerise or react further, or form too slowly to be seen, and none of that is considered.", "series": ["Loss of a proton from M(V) with 1 × L-tartrate, at a net charge of +1", "Loss of a proton from V(V) with 1 × L, at a net charge of +1", "Loss of a proton from V(V) with n × L-tartrate, at a net charge of +1", "Loss of a proton from V(V) with 1 × L-tartrate, at a net charge of q"], "method": {"solvent": "There are two models of the water, both inside a continuum. The fuller one gives each solute 12 explicit outer waters, beyond any that are bound to its centre. The other has no outer waters. The continuum has no hydrogen bonds, and hydrates small or highly charged ions too weakly, so without outer waters a reaction that neutralises charge is often too favourable by many powers of ten.", "structures": "The learned potential OrbMol-v2, with a cheap continuum and corrections from DFT, searched the number of bound waters, the donors, the protons' places, the shape and the conformation. The lowest forms were then relaxed in B3LYP-D4 by PySCF, in C-PCM water with SMD's radii, with def2-SVP on H to F, def2-TZVP on heavier atoms (less the main groups' f functions), and diffuse functions on N, chalcogens and halogens. They were ranked by their free energy in ωB97M-V, the main method, less 8 kJ/mol for each bound water, which is our estimate of its gain from outer waters. The lowest was given outer waters, as were any close second and any likely form with one or two more bound waters, which may last only among outer ones. The lowest of those was then taken, by that method and the potential's vibrations, or by DFT's own where those were in doubt. It's used in every method. The model with no outer waters uses the form from which that cluster was begun, which needn't be its own lowest. Except under its clusters, a species is described below as it is with no outer waters.", "outer_waters": "The learned potential searched about 250 arrangements of the outer waters on that form, and B3LYP-D4 relaxed the whole of the likeliest cluster in which the solute keeps its protons and ligands. Its vibrations are from one-sided differences of DFT's forces, less the potential's estimate of their anharmonic error. A solute X has the chemical potential of X(H₂O)₁₂, less that of (H₂O)₁₂ at a twelfth of the liquid's concentration. One minimum so stands for the liquid's many arrangements. Bound waters may come off as it relaxes, which leaves more than 12 outer ones, and those further ones are subtracted at water's own chemical potential. The solute's conformation isn't searched again among the waters, so it may keep an inner hydrogen bond that they would really open. A free ligand, or an ion with only water's ligands, usually has the mean of two or three independent searches. Any CCSD(T) value with outer waters is ωB97M-V's, plus what CCSD(T) changes in the reaction without them, in which each proton is for this counted as H₃O⁺ less H₂O. There is none if a species has another form among the waters.", "free_energies": "All methods share the terms for nuclear motion: a rigid rotor with B3LYP-D4's unscaled harmonic vibrations, from differences of its forces, with Grimme's free-rotor entropy for modes under about 100 cm⁻¹. Small imaginary wavenumbers, which waters' nearly free turns often give, count as real. The terms include the spin's multiplicity and the symmetry number, which for a complex and its clusters is that of its donors on the nearest ideal polyhedron, halved if it's chiral and its ligand isn't. A linear complex has the whole molecule's, if that is larger. Other forms, conformers and orbital degeneracy aren't counted. Solutes are at 1 mol/L, and water is the pure liquid.", "stand_ins": "So it searched again, with a closed-shell element standing in for the centre, for the outer waters of [VO₂(C₄H₆O₆)(H₂O)₃]⁺, and for the outer waters of [VO(C₄H₄O₆)(OH)(H₂O)₂]. DFT relaxed both results with the real element, and the second was taken if it was clearly lower or a new form.", "energies": "Final energies are single points by PySCF, in the def2-TZVPD basis with density fitting, in SMD's continuum of water at 25 °C, with SMD18's radii for Br and I and at least 2 Å for each metal. Elements past Kr have def2's scalar-relativistic core potentials, and there is no other relativity, no spin–orbit coupling and no counterpoise correction. The second continuum is C-PCM, with 1.2 times the van der Waals radii (1.32 Å for H, and at least 2.4 Å for metals) and no surface tensions. The values in a vacuum are on the same structures. There most ions with two or more negative charges don't bind their last electrons, which only the basis holds in.", "water": "With outer waters, a water molecule's chemical potential is the step from (H₂O)₁₂ to (H₂O)₁₃, by the means of about 16 searches of each. Without them, it's that of one molecule in the continuum, at 55.34 mol/L.", "protons": "With outer waters, the proton's chemical potential is calculated, as the step from (H₂O)₁₂ to H⁺(H₂O)₁₂. Without them it isn't calculated: its hydration free energy is −1112.5 kJ/mol, which Tissandier and colleagues derived from measurements (as given by Kelly, Cramer and Truhlar, J. Phys. Chem. B 111, 408).", "properties": "Charges, spins and Wiberg's bond orders are of ωB97M-V's orbitals in SMD, in intrinsic atomic orbitals that are built on the free atoms' Hartree–Fock orbitals. The frontier levels are that calculation's too, where the lowest empty one is often a diffuse state, and the dipole is about the centre of mass.", "tests": "Of 464 species that were searched again with twice the starts, 13 came out over 14 kJ/mol lower with outer waters, which is 2.5 powers of ten in a constant, and 13 as much higher. The largest fall was 25 kJ/mol. Of 925 searches of outer waters on ions that had several, 1 ended over 25 kJ/mol above their middle one, or the lower of two. Such a stray is left out, but wouldn't be noticed in a complex with a ligand, which nearly always has only one. In 189 reactions with no outer waters, ωB97M-V/def2-QZVPPD was 2.9 kJ/mol from the main method on average (4.2% of their free energies' mean size). In 189 reactions with no outer waters, ωB97M-V by Psi4 was 0.9 kJ/mol from the main method on average (1.3% of their free energies' mean size).", "runs": "The runs below include those on rival forms, whose warnings needn't apply to the forms that are used."}, "results": [{"model": "with 12 outer waters", "equation": "[VO₂(C₄H₆O₆)(H₂O)₃]⁺ ⇌ [VO(C₄H₄O₆)(OH)(H₂O)₂] + H₂O + H⁺", "known_error": "Against 183 pKa values of complexes and oxoacids that were measured, or follow from measured constants, ωB97M-V's values with 12 outer waters were 1.6 powers of ten off on average (26% of their mean size), with a mean error of −0.3. The other methods' average misses were: PBE0-D3(BJ) 2.2, r²SCAN-D4 2.6, CCSD(T) 2.1 (on 81). Between like-charged cases that differ only in the ion or the ligand, the 1548 changes were off by 55% of their measured mean size, and 90% of the 1221 of a power of ten or more had the right sign. Within one oxidation state, the 563 changes were off by 80% of their measured mean size, and 85% of the 362 of a power of ten or more had the right sign. The check of ωB97M-V, whose marks were 2 powers of ten, 50% and 85%, was missed. For the 50 with this case's charges, the mean error was −0.1, with a standard deviation of 2.5. For the 3 with this ion, the mean error was −1.4. For the 9 with this ligand, the mean error was −1.7, with a standard deviation of 3.1.", "scatter": "Independent searches of one solute's outer waters scatter by about 6 kJ/mol, which here is a standard deviation of about 1.4 in the value.", "pKa": {"ωB97M-V": -3.6, "PBE0-D3(BJ)": -6.9, "r²SCAN-D4": -6.5}, "agreement": "The 3 methods agree in sign, and span 3.3, or 92% of ωB97M-V's value. They share the structures and the model of the water, whose errors aren't in that spread."}, {"model": "with no outer waters", "equation": "[VO₂(C₄H₆O₆)(H₂O)₃]⁺ ⇌ [VO(C₄H₄O₆)(OH)(H₂O)₂] + H₂O + H⁺", "known_error": "Against 184 pKa values of complexes and oxoacids that were measured, or follow from measured constants, ωB97M-V's values with no outer waters were 3.7 powers of ten off on average (61% of their mean size), with a mean error of −1.6. The other methods' average misses were: PBE0-D3(BJ) 3.7, r²SCAN-D4 3.6, LC-ωPBE-D3(BJ) 3.8, CCSD(T) 4.3 (on 98). Between like-charged cases that differ only in the ion or the ligand, the 1583 changes were off by 91% of their measured mean size, and 87% of the 1256 of a power of ten or more had the right sign. Within one oxidation state, the 564 changes were off by 118% of their measured mean size, and 85% of the 363 of a power of ten or more had the right sign. The check of ωB97M-V, whose marks were 2 powers of ten, 50% and 85%, was missed. For the 50 with this case's charges, the mean error was −2.6, with a standard deviation of 3.1. For the 3 with this ion, the mean error was −3.5. For the 9 with this ligand, the mean error was −3.4, with a standard deviation of 1.5.", "pKa": {"ωB97M-V": -12.4, "PBE0-D3(BJ)": -11.5, "r²SCAN-D4": -13.9, "LC-ωPBE-D3(BJ)": -10.3}, "agreement": "The 4 methods agree in sign, and span 3.6, or 29% of ωB97M-V's value. They share the structures and the model of the water, whose errors aren't in that spread.", "in_another_continuum": {"ωB97M-V in C-PCM": -16.6}}], "free_energy's_parts_kJ_per_mol": {"ωB97M-V energy in a vacuum": 940.7, "ωB97M-V SMD solvation": 186.7, "the protons' cited hydration": -1112.5, "B3LYP-D4 nuclear motion, with spin and symmetry": -85.3, "total with no outer waters": -70.5, "ωB97M-V change to the model with outer waters": 49.9, "total with 12 outer waters": -20.6}, "species": [{"species": "[VO₂(C₄H₆O₆)(H₂O)₃]⁺", "spin": "singlet", "coordination_number": 6, "shape": "distorted octahedral", "opposite_each_other": ["H₂O and H₂O", "H₂O and O", "O and carboxyl O of C₄H₆O₆"], "bonds_to_the_centre": [{"donor": "carboxyl O of C₄H₆O₆", "B3LYP-D4_lengths_Å": [2.311], "ωB97M-V_bond_orders": [0.15]}, {"donor": "O", "B3LYP-D4_lengths_Å": [1.6, 1.605], "ωB97M-V_bond_orders": [1.94, 1.92]}, {"donor": "H₂O", "B3LYP-D4_lengths_Å": [2.029, 2.057, 2.235], "ωB97M-V_bond_orders": [0.37, 0.34, 0.19]}], "ωB97M-V_charges_e": {"V": 1.39, "C₄H₆O₆": 0.19, "O, on average": -0.54, "H₂O, on average": 0.17}, "the_ligands'_movable_protons_are_on": {"carboxyl O": 2, "alcohol O": 2}, "most_positive_proton": {"on": "O", "ωB97M-V_charge_e": 0.45, "B3LYP-D4_bond_length_Å": 0.973}, "ωB97M-V_levels_eV": {"highest filled": -10.786, "lowest empty": -0.32}, "ωB97M-V_dipole_D": 16.64, "ωB97M-V_SMD_solvation_energy_kJ_per_mol": -405.8, "B3LYP-D4_zero_point_energy_kJ_per_mol": 522.1, "symmetry_number": 1, "searched": {"relaxations by the learned potential": 264, "constitutions ranked by DFT": 32, "forms that DFT began to relax": 9}, "other_forms": [{"form": "[VO(C₄H₅O₆)(OH)(H₂O)₂]⁺", "spin": "singlet", "shape": "octahedral", "donors": {"alcohol O of C₄H₅O₆": 1, "carboxyl O of C₄H₅O₆": 1, "H₂O": 2, "OH": 1, "O": 1}, "the_ligands'_movable_protons_are_on": {"carboxyl O": 2, "alcohol O": 1}, "free_energy_above_it_with_no_outer_waters_kJ_per_mol": {"ωB97M-V": -16.0, "PBE0-D3(BJ)": -20.3, "r²SCAN-D4": -26.0, "LC-ωPBE-D3(BJ)": -18.6}}, {"form": "[VO(C₄H₅O₆)(OH)(H₂O)₂]⁺", "spin": "singlet", "shape": "trigonal bipyramidal", "donors": {"alcohol O of C₄H₅O₆": 1, "H₂O": 2, "OH": 1, "O": 1}, "the_ligands'_movable_protons_are_on": {"carboxyl O": 2, "alcohol O": 1}, "free_energy_above_it_with_no_outer_waters_kJ_per_mol": {"ωB97M-V": -0.2, "PBE0-D3(BJ)": -10.6, "r²SCAN-D4": -10.6, "LC-ωPBE-D3(BJ)": -4.7}}], "B3LYP-D4_harmonic_wavenumbers_cm⁻¹": "19 41 55 65 78 102 120 130 134 152 165 178 189 206 208 230 242 252 261 269 290 296 330 371 381 417 427 432 434 446 469 501 518 557 598 620 640 661 662 673 701 742 802 830 842 946 962 1024 1041 1120 1128 1174 1184 1226 1252 1288 1323 1367 1383 1399 1438 1573 1579 1606 1749 1761 3088 3110 3386 3588 3669 3679 3703 3717 3718 3768 3792 3812", "B3LYP-D4_atoms_Å": "V 0.000 0.000 0.000; O 2.187 -0.749 -0.028; C 2.984 -1.500 0.519; O 2.594 -2.614 1.088; C 4.470 -1.153 0.574; O 5.198 -2.112 1.296; C 4.670 0.320 1.062; O 4.146 1.251 0.163; C 4.103 0.509 2.471; O 4.869 -0.060 3.391; O 3.058 1.080 2.720; H 4.824 -1.171 -0.469; H 5.758 0.476 1.118; O -1.579 0.193 0.169; O -0.036 -1.062 -1.762; O 0.536 0.478 1.898; O 0.556 1.347 -0.673; O -0.207 -2.082 0.785; H 3.364 -3.087 1.475; H 5.233 -1.887 2.243; H 3.215 1.031 -0.027; H 4.457 0.004 4.276; H -0.188 -2.017 -1.652; H 0.746 -0.965 -2.333; H 1.474 0.733 2.080; H 0.271 -0.148 2.592; H -0.916 -2.204 1.435; H 0.576 -2.542 1.135", "forms_compared_with_outer_waters": {"about": "Each is from its own search, and as DFT left it. Their free energies are by ωB97M-V and the learned potential's vibrations, and are unsure by about 10 kJ/mol. ", "forms": [{"form": "[VO₂(C₄H₆O₆)(H₂O)₃]⁺", "spin": "singlet", "shape": "octahedral", "donors": {"carboxyl O of C₄H₆O₆": 1, "O": 2, "H₂O": 3}, "the_ligands'_movable_protons_are_on": {"carboxyl O": 2, "alcohol O": 2}, "free_energy_kJ_per_mol": 0}, {"form": "[VO(C₄H₅O₆)(OH)(H₂O)₂]⁺", "spin": "singlet", "shape": "octahedral", "donors": {"alcohol O of C₄H₅O₆": 1, "carboxyl O of C₄H₅O₆": 1, "H₂O": 2, "OH": 1, "O": 1}, "the_ligands'_movable_protons_are_on": {"carboxyl O": 2, "alcohol O": 1}, "free_energy_kJ_per_mol": 16}]}, "its_clusters_with_outer_waters": [{"hydrogen_bonds_given_to_the_outer_waters": 6, "hydrogen_bonds_taken_from_them": 5, "ωB97M-V_charge_on_them_e": 0.5, "B3LYP-D4_bonds_to_the_centre_Å": {"carboxyl O of C₄H₆O₆": [2.203], "O": [1.612, 1.621], "H₂O": [1.975, 2.027, 2.331]}, "ωB97M-V_chemical_potential_less_that_with_no_outer_waters_kJ_per_mol": -53.4}], "the_first_cluster's_B3LYP-D4_atoms_Å": "V 0.000 0.000 0.000; O 2.020 -0.258 0.839; C 2.836 -1.160 1.024; O 2.487 -2.402 0.903; C 4.267 -0.798 1.415; O 4.920 -1.840 2.089; C 4.313 0.553 2.187; O 4.214 1.653 1.315; C 3.223 0.619 3.254; O 3.262 -0.391 4.080; O 2.399 1.525 3.277; H 4.807 -0.634 0.468; H 5.289 0.568 2.702; O -1.596 -0.105 -0.258; O 0.619 -1.349 -1.303; O -0.137 0.991 1.763; O 0.524 1.256 -0.863; O -0.192 -1.858 1.395; H 3.201 -3.129 0.976; H 4.521 -1.953 2.969; H 3.453 2.190 1.608; H 2.472 -0.399 4.758; H 0.387 -2.328 -1.237; H 1.564 -1.268 -1.676; H 0.693 1.148 2.254; H -0.875 0.767 2.433; H -1.019 -2.398 1.289; H 0.555 -2.457 1.219; O -3.687 -0.667 1.560; H -3.075 -0.390 0.846; H -3.487 -1.621 1.647; O -2.015 0.427 3.443; H -2.709 0.053 2.843; H -1.617 -0.363 3.873; O -0.503 -1.775 4.153; H -0.288 -1.844 3.192; H -0.854 -2.640 4.413; O 3.338 1.486 -1.388; H 2.374 1.520 -1.220; H 3.728 1.488 -0.489; O 1.306 -0.503 5.687; H 0.625 -1.018 5.180; H 1.517 -1.039 6.468; O -0.008 -3.867 -1.367; H 0.325 -4.458 -0.655; H -0.975 -3.805 -1.272; O -2.597 -2.599 -1.389; H -3.431 -2.518 -1.876; H -2.331 -1.684 -1.165; O 4.857 -2.964 -1.434; H 5.161 -3.503 -2.180; H 4.552 -3.608 -0.761; O -2.521 -3.225 1.244; H -2.557 -4.157 1.507; H -2.675 -3.201 0.269; O 3.838 -4.528 0.694; H 4.373 -4.932 1.394; H 3.006 -5.059 0.623; O 1.282 -5.543 0.486; H 1.169 -6.469 0.218; H 0.891 -5.497 1.374; O 2.995 -1.102 -2.284; H 3.275 -0.211 -1.962; H 3.652 -1.751 -1.936"}, {"species": "[VO(C₄H₄O₆)(OH)(H₂O)₂]", "spin": "singlet", "coordination_number": 6, "shape": "distorted octahedral", "opposite_each_other": ["H₂O and O", "H₂O and alcohol O of C₄H₄O₆", "OH and carboxyl O of C₄H₄O₆"], "bonds_to_the_centre": [{"donor": "alcohol O of C₄H₄O₆", "B3LYP-D4_lengths_Å": [1.806], "ωB97M-V_bond_orders": [0.86]}, {"donor": "carboxyl O of C₄H₄O₆", "B3LYP-D4_lengths_Å": [1.989], "ωB97M-V_bond_orders": [0.45]}, {"donor": "O", "B3LYP-D4_lengths_Å": [1.575], "ωB97M-V_bond_orders": [2.08]}, {"donor": "OH", "B3LYP-D4_lengths_Å": [1.789], "ωB97M-V_bond_orders": [0.98]}, {"donor": "H₂O", "B3LYP-D4_lengths_Å": [2.094, 2.506], "ωB97M-V_bond_orders": [0.31, 0.1]}], "ωB97M-V_charges_e": {"V": 1.48, "C₄H₄O₆": -1.08, "OH": -0.3, "O": -0.43, "H₂O, on average": 0.17}, "the_ligands'_movable_protons_are_on": {"alcohol O": 1, "carboxyl O": 1}, "most_positive_proton": {"on": "O", "ωB97M-V_charge_e": 0.447, "B3LYP-D4_bond_length_Å": 0.973}, "ωB97M-V_levels_eV": {"highest filled": -10.287, "lowest empty": -1.022}, "ωB97M-V_dipole_D": 16.91, "ωB97M-V_SMD_solvation_energy_kJ_per_mol": -188.3, "B3LYP-D4_zero_point_energy_kJ_per_mol": 420.2, "symmetry_number": 1, "searched": {"relaxations by the learned potential": 264, "constitutions ranked by DFT": 32, "forms that DFT began to relax": 9}, "other_forms": [{"form": "[VO(C₄H₅O₆)(OH)₂]", "spin": "singlet", "shape": "tetrahedral", "donors": {"alcohol O of C₄H₅O₆": 1, "OH": 2, "O": 1}, "the_ligands'_movable_protons_are_on": {"carboxyl O": 2, "alcohol O": 1}, "free_energy_above_it_with_no_outer_waters_kJ_per_mol": {"ωB97M-V": -5.8, "PBE0-D3(BJ)": -7.2, "r²SCAN-D4": 6.6, "LC-ωPBE-D3(BJ)": -10.6}}, {"form": "[VO(C₄H₄O₆)(OH)(H₂O)]", "spin": "singlet", "shape": "octahedral", "donors": {"carboxyl O of C₄H₄O₆": 1, "alcohol O of C₄H₄O₆": 1, "alcohol OH of C₄H₄O₆": 1, "H₂O": 1, "O": 1, "OH": 1}, "the_ligands'_movable_protons_are_on": {"alcohol O, bound to the centre": 1, "carboxyl O": 1}, "free_energy_above_it_with_no_outer_waters_kJ_per_mol": {"ωB97M-V": 3.2, "PBE0-D3(BJ)": 3.7, "r²SCAN-D4": 5.5, "LC-ωPBE-D3(BJ)": 1.3}}], "B3LYP-D4_harmonic_wavenumbers_cm⁻¹": "34 60 67 101 105 121 134 150 163 179 190 209 221 246 262 267 274 306 322 346 387 407 421 442 451 501 547 553 571 591 640 673 677 684 709 738 776 791 845 905 912 997 1044 1086 1160 1207 1250 1269 1302 1318 1342 1354 1407 1570 1575 1707 1780 3060 3075 3382 3534 3722 3752 3754 3794 3834", "B3LYP-D4_atoms_Å": "V 0.000 0.000 0.000; O -0.308 -4.008 0.209; C -0.163 -2.807 0.387; O -0.192 -1.903 -0.548; C 0.067 -2.189 1.780; O 0.190 -0.804 1.607; C 1.307 -2.776 2.465; O 2.495 -2.659 1.715; C 1.481 -2.142 3.854; O 0.607 -2.131 4.698; O 2.678 -1.618 4.079; H -0.813 -2.427 2.402; H 1.109 -3.846 2.643; O 0.965 1.491 0.221; O -1.495 0.496 -0.018; O 2.364 -0.784 -0.275; O 0.262 0.150 -2.073; H 2.459 -1.907 1.075; H 3.221 -1.760 3.271; H 0.480 2.334 0.226; H 2.998 -0.049 -0.277; H 2.530 -1.270 -1.100; H 0.236 -0.709 -2.530; H 1.097 0.573 -2.336", "forms_compared_with_outer_waters": {"about": "Each is from its own search, and as DFT left it. Their free energies are by ωB97M-V and the learned potential's vibrations, and are unsure by about 10 kJ/mol. ", "forms": [{"form": "[VO(C₄H₄O₆)(OH)(H₂O)₂]", "spin": "singlet", "shape": "octahedral", "donors": {"carboxyl O of C₄H₄O₆": 1, "alcohol O of C₄H₄O₆": 1, "OH": 1, "O": 1, "H₂O": 2}, "the_ligands'_movable_protons_are_on": {"alcohol O": 1, "carboxyl O": 1}, "free_energy_kJ_per_mol": 0}, {"form": "[VO(C₄H₅O₆)(OH)₂]", "spin": "singlet", "shape": "tetrahedral", "donors": {"alcohol O of C₄H₅O₆": 1, "OH": 2, "O": 1}, "the_ligands'_movable_protons_are_on": {"carboxyl O": 2, "alcohol O": 1}, "free_energy_kJ_per_mol": 10}]}, "its_clusters_with_outer_waters": [{"hydrogen_bonds_given_to_the_outer_waters": 5, "hydrogen_bonds_taken_from_them": 5, "ωB97M-V_charge_on_them_e": 0.18, "B3LYP-D4_bonds_to_the_centre_Å": {"alcohol O of C₄H₄O₆": [1.83], "carboxyl O of C₄H₄O₆": [2.025], "O": [1.581], "OH": [1.76], "H₂O": [2.027, 2.576]}, "ωB97M-V_chemical_potential_less_that_with_no_outer_waters_kJ_per_mol": -19.5}], "the_first_cluster's_B3LYP-D4_atoms_Å": "V 0.000 0.000 0.000; O 0.049 -4.049 0.285; C 0.022 -2.826 0.452; O 0.105 -1.961 -0.496; C -0.119 -2.172 1.834; O -0.149 -0.788 1.645; C 1.022 -2.572 2.787; O 2.316 -2.388 2.261; C 0.868 -1.769 4.086; O -0.145 -1.782 4.761; O 1.921 -1.047 4.429; H -1.066 -2.526 2.280; H 0.895 -3.634 3.050; O 0.666 1.541 0.527; O -1.488 0.358 -0.398; O 2.476 -0.596 0.392; O 0.784 0.099 -1.866; H 2.358 -1.664 1.559; H 2.628 -1.217 3.765; H 0.090 2.390 0.501; H 3.089 0.126 0.663; H 2.820 -0.976 -0.448; H 1.480 -0.587 -2.056; H 1.183 0.999 -2.089; O 3.601 -4.528 1.157; H 3.216 -3.738 1.609; H 4.539 -4.547 1.400; O 2.775 -1.709 -2.083; H 2.656 -2.678 -1.881; H 3.497 -1.642 -2.726; O -0.443 0.200 6.758; H -0.300 -0.496 6.082; H 0.450 0.495 6.991; O 0.274 4.707 -1.804; H -0.434 4.830 -2.455; H 0.768 3.910 -2.110; O 1.848 1.883 2.963; H 1.663 1.176 3.602; H 1.365 1.629 2.140; O 3.795 3.132 -0.772; H 3.894 2.560 0.027; H 3.623 4.021 -0.427; O 2.423 -4.290 -1.355; H 2.964 -4.396 -0.538; H 1.508 -4.320 -1.014; O 4.020 1.445 1.372; H 4.876 1.261 1.788; H 3.389 1.651 2.105; O 0.687 4.438 2.895; H 1.138 3.575 3.039; H 1.404 5.085 2.814; O -0.663 3.730 0.577; H -0.346 4.192 -0.238; H -0.192 4.137 1.343; O 1.311 -6.080 1.805; H 0.748 -5.404 1.376; H 2.211 -5.722 1.666; O 1.794 2.455 -2.421; H 2.161 2.477 -3.318; H 2.557 2.672 -1.813"}], "run_times": ["a search by a learned potential (OrbMol-v2, with a cheap continuum), with single points and forces by B3LYP-D4 in C-PCM water in PySCF, 2 runs (30 to 31 atoms): 888 to 1,265 s each on 16 vCPUs (AMD EPYC).", "relaxation of the likeliest forms by B3LYP-D4 in C-PCM water, in PySCF, 2 runs (27 to 28 atoms): 907 to 1,101 s each on 16 vCPUs (Intel Xeon).", "a search by a learned potential (OrbMol-v2, with a cheap continuum), with single points by B3LYP-D4 in C-PCM water in PySCF (3 atoms): 18 s on 8 vCPUs (AMD EPYC).", "relaxation of the likeliest forms by B3LYP-D4 in C-PCM water, in PySCF (3 atoms): 17 s on 4 vCPUs (AMD EPYC).", "vibrations by B3LYP-D4 in C-PCM water, in PySCF (3 atoms): 5 s on 4 vCPUs (AMD EPYC).", "def2-TZVPD single points in PySCF, in four functionals in SMD water, and in ωB97M-V also in C-PCM and a vacuum, 3 runs (3 to 21 atoms): 11 to 1,707 s each on 4 vCPUs (AMD EPYC).", "def2-TZVPD single points in PySCF, in four functionals in SMD water, and in ωB97M-V also in C-PCM and a vacuum, 6 runs (24 to 28 atoms): 823 to 1,683 s each on 8 vCPUs (AMD EPYC, Intel Xeon).", "vibrations by B3LYP-D4 in C-PCM water, in PySCF, 6 runs (21 to 28 atoms): 623 to 1,938 s each on 16 vCPUs (AMD EPYC, Intel Xeon).", "a search for forms with more bound waters by a learned potential (OrbMol-v2, with a cheap continuum), with single points by B3LYP-D4 in C-PCM water in PySCF, 2 runs (27 to 31 atoms): 119 to 173 s each on 8 vCPUs (AMD EPYC).", "a search of outer waters by a learned potential (OrbMol-v2, with a cheap continuum), 4 runs (57 to 64 atoms): 1,290 to 1,729 s each on 32 vCPUs (AMD EPYC).", "relaxation with outer waters by B3LYP-D4 in C-PCM water, in PySCF, 6 runs (60 to 64 atoms): 914 to 2,212 s each on 32 vCPUs (AMD EPYC, Intel Xeon).", "a search of outer waters by a learned potential (OrbMol-v2, with a cheap continuum), with a closed-shell stand-in for the centre, 4 runs (57 to 64 atoms): 1,224 to 1,861 s each on 32 vCPUs (AMD EPYC, Intel Xeon).", "def2-TZVPD single points in PySCF, in three functionals in SMD water, 4 runs (57 to 64 atoms): 1,131 to 2,234 s each on 32 vCPUs (AMD EPYC, Intel Xeon).", "vibrations with outer waters by B3LYP-D4 in C-PCM water, in PySCF, 7 runs (60 to 64 atoms): 3,307 to 5,145 s each on 32 vCPUs (AMD EPYC, Intel Xeon).", "relaxation with outer waters by B3LYP-D4 in C-PCM water, in PySCF, 2 runs (57 atoms): 1,392 to 1,506 s each on 16 vCPUs (AMD EPYC, Intel Xeon)."]}